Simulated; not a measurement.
{"material": "amorphous GeSe₄", "nominal_atomic_percent": {"Ge": 20.0, "Se": 80.0}, "how_its_cells_were_made": "A learned potential (a NEP) cooled 6 melts of about 100 atoms (starting temperature 1200 K) at 0.7 K/ps, under 0.3 GPa, and another, PET-MAD, annealed them. VASP, in r²SCAN+rVV10 without spin, then relaxed each glass's atoms and volume at 0 K. The melts were cooled under a load, which was chosen to bring six trial glasses near their measured densities. So fast a quench leaves more disorder than a real glass has, and the composition may really crystallise or unmix.", "cells": 6, "density": {"method": "The volume that VASP's r²SCAN+rVV10 gave after the learned potential's quench.", "known_error": "It was about 4% under the measured density in 32 chalcogenide glasses and films.", "g_per_cm3": 4.14}, "thermal_conductivity": {"method": "Calculated by the harmonic theory of Allen and Feldman, in r²SCAN+rVV10 without spin, by our plane-wave PAW DFT code. That relaxed each cell's atoms again at its volume, to 0.003 eV/Å, and found its force constants by perturbation theory, at 300 eV and Γ. They were interpolated to 4×4×4 wavevectors, with the long-ranged forces of the Born charges. Those forces are left out in cell 6, where the filled and empty levels at that k-point, which may be a defect's, lie within 0.5 eV, and the levels there are smeared by 0.05 eV. A mode's diffusivity sums its couplings to the others by the heat flux, and we gave that sum's delta function a Gaussian's standard deviation of 0.37 to 0.38 meV, which is four spacings of the lower half of the modes. The modes have Bose–Einstein statistics, and the structure is frozen at every temperature. Anharmonicity, the long free paths of sound waves, any electrons' heat and a film's interfaces are left out.", "known_error": "It usually reads low, and it failed its check on changes. For about 35 chalcogenide glasses and films at room temperature, it gave a median of about 0.75 of the measured value, and 0.6 to 1.15 for eight in ten. Most bulk selenides read about 0.7, as did Ge₂Sb₂Te₅, the best-measured film, while one laboratory's films and two Te-rich glasses mostly read high. It followed the changes among bulk Ge–Ga–Se glasses, but among like tellurides it did worse than assuming none. Other temperatures are unchecked, and many such glasses soften or crystallise below 600 K.", "numerical_tests": "In tests on about ten chalcogenide cells, another k-point moved the value at 300 K by up to 4%, and the recommended 500 eV by about 1% at most. Leaving out the Born charges' forces lowered it by 2 to 6%. VASP's force constants, with our own sum, gave 7% more in one cell. Twice the atoms moved GeSe₂'s by −1 ± 3%.", "at_300_k_w_per_m_k": 0.132, "its_standard_error_over_the_cells": 0.002, "by_cell_at_300_k_w_per_m_k": {"1": 0.138, "2": 0.133, "3": 0.128, "4": 0.129, "5": 0.127, "6": 0.136}, "thermal_diffusivity_at_300_k_mm2_per_s": 0.105, "by_temperature_w_per_m_k": {"100 K": 0.119, "150 K": 0.126, "200 K": 0.129, "250 K": 0.131, "300 K": 0.132, "400 K": 0.133, "500 K": 0.134, "600 K": 0.134}}, "minimum_thermal_conductivity": {"method": "Cahill and Pohl's formula, for comparison, with the speeds of sound from Voigt's averages of VASP's r²SCAN+rVV10 elastic constants. For those a learned potential proposed how the ions follow a strain.", "known_error": "It reads high. For about 35 chalcogenides, the value at 300 K was a median 1.3 times the measured one, and 1.1 to 2.1 for eight in ten. Such cells' Young's moduli average about 14% under the measured ones, so the speeds are probably a little low.", "longitudinal_and_transverse_speeds_km_per_s": [2.04, 1.06], "at_300_k_w_per_m_k": 0.23, "at_high_temperature_w_per_m_k": 0.23}, "thermodynamics": {"method": "Our harmonic sums over the same r²SCAN+rVV10 modes of our DFT code, at constant volume.", "known_error": "They weren't checked against measurements. They leave out anharmonicity, expansion, the glass transition and the configurational entropy.", "heat_capacity_j_per_g_k": {"100 K": 0.22, "150 K": 0.263, "200 K": 0.284, "250 K": 0.296, "300 K": 0.303, "400 K": 0.311, "500 K": 0.314, "600 K": 0.316}, "vibrational_entropy_at_300_k_j_per_k_and_mole_of_atoms": 41.6, "zero_point_energy_mev_per_atom": 27.3}, "vibrations": {"method": "Our sums over the same harmonic r²SCAN+rVV10 modes and Allen–Feldman diffusivities of our DFT code, with the cells pooled. A participation ratio is 1 where all atoms share a mode's energy equally.", "known_error": "They weren't checked against measurements. In four cells of various glasses, VASP's wavenumbers agreed within about 5 cm⁻¹ (root mean square). So small a cell describes the lowest band poorly, and overstates a localised mode's participation ratio.", "columns": ["per cent of the modes", "their mean diffusivity in mm²/s", "per cent of the conductivity at 300 K", "their mean participation ratio at Γ", "per cent of the infrared intensity at Γ, by the Born charges of cells 1, 2, 3, 4 and 5"], "by_wavenumber_per_cm": {"0 to 20": [3.4, 0.412, 14.1, 0.43, 0.1], "20 to 40": [9.5, 0.256, 24.6, 0.47, 0.4], "40 to 60": [10.5, 0.185, 19.4, 0.44, 0.8], "60 to 80": [10.5, 0.139, 14.5, 0.44, 1.5], "80 to 100": [9.9, 0.105, 10.4, 0.41, 2.3], "100 to 120": [8.6, 0.074, 6.3, 0.37, 2.7], "120 to 140": [6.2, 0.046, 2.8, 0.28, 1.8], "140 to 160": [1.4, 0.012, 0.2, 0.15, 0.3], "160 to 180": [0.1, 0.0, 0.0, 0.03, 0.0], "180 to 200": [5.1, 0.01, 0.5, 0.1, 1.5], "200 to 220": [2.3, 0.004, 0.1, 0.07, 1.1], "220 to 240": [3.4, 0.008, 0.2, 0.07, 6.3], "240 to 260": [8.0, 0.028, 2.0, 0.17, 36.9], "260 to 280": [10.4, 0.032, 3.0, 0.19, 22.7], "280 to 300": [6.6, 0.025, 1.4, 0.14, 13.7], "300 to 320": [3.6, 0.022, 0.7, 0.11, 7.7], "320 to 340": [0.4, 0.005, 0.0, 0.05, 0.5]}}, "dielectric_response": {"method": "Perturbation theory in r²SCAN+rVV10 by our DFT code, on one shifted k-point, with the ions' part from the harmonic modes at Γ. One soft mode can dominate that part in a cell, so these are medians over cells 1, 2, 3, 4 and 5.", "known_error": "These weren't checked against measurements, and defect levels in a quenched cell's gap can inflate them. In 99 chalcogenide cells the electronic constant was a median 6% above that of a method in VASP, and the static one 9%. In cell 1, the program warned that the k-points may be too few for this response.", "electronic_dielectric_constant": 6.38, "static_dielectric_constant": 7.92, "mean_born_charges_e": {"Ge": 2.34, "Se": -0.58}}, "run_times": ["melt and quench on a learned NEP in LAMMPS, and an anneal on PET-MAD-S 1.6, 6 runs (100 atoms): 726 to 1,266 s each on 4 vCPUs (AMD EPYC, Intel Xeon).", "r²SCAN+rVV10 relaxation, perturbation theory with a field and Allen–Feldman sums in our DFT code, 5 runs (100 atoms): 1,079 to 1,316 s each on 16 vCPUs (AMD EPYC).", "r²SCAN+rVV10 relaxation, perturbation theory and Allen–Feldman sums in our DFT code (100 atoms): 1,129 s on 16 vCPUs (AMD EPYC)."]}